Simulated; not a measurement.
{"material": "amorphous Ho₂Ti₂O₇ on 4H-SiC", "family": "amorphous insulators on GaN and silicon carbide", "design": {"channel": "4H-SiC", "host": "Ti", "guest": "Ho", "share": 0.5, "nitrogen": 0}, "what": "one cell of amorphous Ho₂Ti₂O₇", "formula": "Ho18Ti18O63", "method": "Quenched from the melt with the learned potential PET-MAD, which also gave the vibrations, and relaxed with its cell in r²SCAN (our DFT code). The gap with vibrations is from one snapshot, so its difference from the gap at rest is noisy. A gap is at Γ. It passes over one filled level for every 20 anions, and up to as many empty ones that are spread over fewer than ten atoms. The optical permittivity is from r²SCAN in VASP.", "check_against_measurements": {"summary": "Barriers for holes were compared with 18 photoemission values from three groups, mostly of simple oxides on GaN. A change of insulator within one group's values was 0.63 eV off, against 1.03 eV for predicting no change, but among the metal oxides alone it was hardly better than predicting no change. Barriers for electrons failed the same check (1.6 eV off, no better than no change), and oxynitrides, the interface's own dipole and the other properties are unchecked.", "properties": {"barrier for holes": {"bar": "missed, with an error in a change of 0.63 eV, where 0.5 was allowed and predicting no change gives 1.03", "least_change_taken_as_resolved": "0.65 eV"}}, "failed": {"barrier for electrons": "an error in a change of 1.63 eV, against a bar of 0.50 and 1.60 for predicting no change"}}, "known_limit": "Against 12 measured cases on GaN and SiC, ten of this method's conduction edges were within about 0.8 eV, as often high as low. MgO's was about 3 eV too low, and that of an oxide of Al and Ti 1.5 eV too high. So a change in the barrier for electrons between insulators was no better than predicting none. Where our DFT code holds a lanthanide's 4f shell in the core, it uses pslibrary's PAW files with an added f projector. That projector was set by agreement with VASP, so a repeat in VASP isn't wholly independent.", "caveats": ["The learned potential treated Ho as Y. DFT has Ho with its 4f shell in the core, so the edges leave out any 4f levels.", "By our own rule, a cell is partly crystallised if its cations' strongest Bragg peak is over half a perfect crystal's. Glassy ones have 0.15 to 0.4 of it, and some lie between.", "The hybrid's gaps of these glasses can miss those of real films by about 2 eV either way. Silica's is 9.9 eV against a measured 8.9 (Afanas'ev and Stesmans, 2000), and MgO's barriers on GaN are 2.3 eV for holes and 0.1 for electrons, against a measured 1.2 and 2.8 (Supardan and colleagues, 2019)."], "quench_ps": 13.8, "partly_crystallised": false, "density_g_cm3": 6.1, "optical_permittivity_zz": 4.313, "gap_ev": {"r2scan": 3.168, "hse06": 4.399, "dielectric_dependent_pbe0": 4.991, "dielectric_dependent_pbe0_with_vibrations": 4.961}, "cations": {"Ho": {"anions_around": 7.0, "median_bond_angstrom": 2.301}, "Ti": {"anions_around": 5.278, "median_bond_angstrom": 1.933}}, "largest_force_left_ev_angstrom": 0.018, "structure_from_learned_potential": {"lattice_angstrom": [[11.017, 0.0, 0.0], [0.0, 11.017, 0.0], [0.0, 0.0, 11.017]], "sites_fractional": [["O", 0.3715, 0.0046, 0.5883], ["Ho", 0.1162, 0.9517, 0.3697], ["Ho", 0.2018, 0.7253, 0.8964], ["Ho", 0.907, 0.972, 0.1275], ["O", 0.2587, 0.2957, 0.9527], ["O", 0.0233, 0.0714, 0.245], ["O", 0.7146, 0.5832, 0.3827], ["Ho", 0.135, 0.6178, 0.244], ["Ho", 0.4511, 0.9126, 0.9359], ["Ti", 0.2421, 0.9501, 0.6771], ["O", 0.2483, 0.1935, 0.2066], ["O", 0.5875, 0.2537, 0.9267], ["Ho", 0.0791, 0.2276, 0.6492], ["Ti", 0.5529, 0.3436, 0.0718], ["O", 0.218, 0.5707, 0.5084], ["O", 0.8841, 0.3506, 0.2818], ["O", 0.4693, 0.5556, 0.4049], ["O", 0.7262, 0.9397, 0.4796], ["Ti", 0.2758, 0.5314, 0.7027], ["O", 0.5504, 0.4805, 0.9431], ["Ti", 0.4936, 0.6168, 0.0411], ["Ho", 0.7405, 0.7227, 0.818], ["O", 0.285, 0.5196, 0.8688], ["O", 0.5515, 0.0019, 0.7879], ["O", 0.2239, 0.1091, 0.7285], ["Ti", 0.6313, 0.3905, 0.8245], ["O", 0.7016, 0.5297, 0.7502], ["Ti", 0.6995, 0.0171, 0.3383], ["O", 0.3097, 0.9886, 0.3161], ["Ho", 0.8556, 0.7239, 0.3234], ["O", 0.2054, 0.4383, 0.2957], ["O", 0.8921, 0.0508, 0.955], ["Ti", 0.3389, 0.6993, 0.4829], ["O", 0.8346, 0.8962, 0.7647], ["O", 0.0627, 0.3637, 0.0886], ["O", 0.0116, 0.7961, 0.2005], ["O", 0.812, 0.7934, 0.0294], ["Ho", 0.8929, 0.9977, 0.5809], ["O", 0.3168, 0.2695, 0.4621], ["O", 0.9685, 0.0965, 0.7434], ["O", 0.4864, 0.8608, 0.1491], ["O", 0.7059, 0.3964, 0.5242], ["Ti", 0.1577, 0.4286, 0.9586], ["O", 0.4075, 0.6153, 0.6338], ["O", 0.9994, 0.606, 0.397], ["O", 0.6452, 0.9665, 0.0142], ["Ho", 0.7112, 0.0975, 0.8644], ["O", 0.4661, 0.478, 0.1483], ["O", 0.541, 0.0093, 0.3259], ["Ho", 0.56, 0.9315, 0.5997], ["O", 0.0744, 0.8845, 0.7047], ["O", 0.5893, 0.7375, 0.9517], ["Ti", 0.5756, 0.5226, 0.2927], ["O", 0.0703, 0.3379, 0.4636], ["O", 0.5295, 0.1637, 0.5124], ["O", 0.9018, 0.5926, 0.1595], ["O", 0.7519, 0.174, 0.4171], ["O", 0.917, 0.3522, 0.6485], ["O", 0.2443, 0.373, 0.6535], ["Ho", 0.4208, 0.1751, 0.3252], ["O", 0.7505, 0.8816, 0.2394], ["O", 0.3626, 0.7066, 0.0148], ["O", 0.7936, 0.3541, 0.8635], ["O", 0.6381, 0.7542, 0.6541], ["O", 0.3097, 0.0299, 0.0007], ["Ti", 0.6655, 0.2393, 0.562], ["Ti", 0.4145, 0.8689, 0.2976], ["Ti", 0.9517, 0.6993, 0.0385], ["Ti", 0.9712, 0.957, 0.8346], ["O", 0.037, 0.8348, 0.9523], ["Ho", 0.0533, 0.7088, 0.5745], ["Ti", 0.2209, 0.4063, 0.4551], ["O", 0.5522, 0.3245, 0.6927], ["Ho", 0.0736, 0.2638, 0.2627], ["O", 0.5875, 0.3402, 0.297], ["Ho", 0.8833, 0.4286, 0.0428], ["O", 0.4662, 0.2094, 0.1233], ["Ho", 0.6055, 0.58, 0.5715], ["O", 0.1506, 0.6351, 0.7285], ["O", 0.0631, 0.08, 0.5088], ["Ho", 0.8906, 0.4504, 0.4709], ["O", 0.7135, 0.3539, 0.1102], ["O", 0.0363, 0.4167, 0.8505], ["O", 0.23, 0.8157, 0.5336], ["O", 0.1146, 0.6003, 0.0366], ["O", 0.6033, 0.6553, 0.173], ["O", 0.7601, 0.119, 0.1991], ["Ti", 0.8899, 0.4676, 0.7587], ["O", 0.3148, 0.8605, 0.7947], ["O", 0.2921, 0.7348, 0.3128], ["O", 0.9005, 0.5894, 0.6397], ["Ti", 0.6529, 0.8289, 0.0972], ["Ti", 0.7435, 0.2681, 0.2684], ["Ho", 0.385, 0.2034, 0.6478], ["O", 0.4714, 0.8024, 0.4492], ["O", 0.7358, 0.13, 0.6629], ["O", 0.9603, 0.8467, 0.4571], ["O", 0.8874, 0.5962, 0.9114], ["Ti", 0.3107, 0.1776, 0.0574]]}, "structure_after_r2scan": {"lattice_angstrom": [[11.06, 0.057, -0.02], [0.057, 10.701, -0.096], [-0.02, -0.096, 11.131]], "sites_fractional": [["O", 0.38, 0.0033, 0.6055], ["Ho", 0.122, 0.9594, 0.3786], ["Ho", 0.1994, 0.724, 0.9011], ["Ho", 0.9148, 0.9727, 0.1287], ["O", 0.2622, 0.2961, 0.9557], ["O", 0.0318, 0.0714, 0.2479], ["O", 0.7177, 0.5842, 0.3861], ["Ho", 0.1353, 0.6234, 0.2424], ["Ho", 0.4503, 0.9047, 0.9387], ["Ti", 0.2421, 0.9511, 0.6806], ["O", 0.2516, 0.1992, 0.2098], ["O", 0.5898, 0.2475, 0.9205], ["Ho", 0.0736, 0.2346, 0.6552], ["Ti", 0.5533, 0.3384, 0.0629], ["O", 0.218, 0.5756, 0.5093], ["O", 0.8832, 0.3538, 0.284], ["O", 0.4717, 0.5616, 0.4032], ["O", 0.7345, 0.9288, 0.4746], ["Ti", 0.2756, 0.5357, 0.701], ["O", 0.5487, 0.4799, 0.9417], ["Ti", 0.4953, 0.6175, 0.0459], ["Ho", 0.737, 0.7264, 0.8201], ["O", 0.2783, 0.5188, 0.8648], ["O", 0.5624, 0.9776, 0.7959], ["O", 0.2213, 0.1164, 0.7267], ["Ti", 0.6297, 0.3898, 0.8213], ["O", 0.7018, 0.5299, 0.7481], ["Ti", 0.7062, 0.0142, 0.3406], ["O", 0.3157, 0.9966, 0.3256], ["Ho", 0.8569, 0.7235, 0.3247], ["O", 0.198, 0.439, 0.2952], ["O", 0.893, 0.055, 0.9597], ["Ti", 0.3421, 0.7039, 0.4827], ["O", 0.8317, 0.901, 0.771], ["O", 0.0531, 0.3536, 0.0782], ["O", 0.0089, 0.7903, 0.1959], ["O", 0.8118, 0.7985, 0.0221], ["Ho", 0.8973, 0.9927, 0.586], ["O", 0.3179, 0.2722, 0.4582], ["O", 0.961, 0.1043, 0.7474], ["O", 0.4856, 0.8557, 0.1502], ["O", 0.7019, 0.3983, 0.5271], ["Ti", 0.1523, 0.4245, 0.9534], ["O", 0.4087, 0.6178, 0.632], ["O", 0.0007, 0.6029, 0.3927], ["O", 0.6405, 0.9749, 0.0206], ["Ho", 0.7146, 0.0872, 0.8615], ["O", 0.4692, 0.4758, 0.1477], ["O", 0.5479, 0.0108, 0.322], ["Ho", 0.5713, 0.9377, 0.6039], ["O", 0.0659, 0.889, 0.6994], ["O", 0.5912, 0.7361, 0.9553], ["Ti", 0.5794, 0.5235, 0.2928], ["O", 0.0663, 0.3375, 0.4636], ["O", 0.5262, 0.1634, 0.5086], ["O", 0.8919, 0.591, 0.1537], ["O", 0.7512, 0.1737, 0.419], ["O", 0.9038, 0.3462, 0.6432], ["O", 0.2398, 0.3748, 0.649], ["Ho", 0.4266, 0.1813, 0.3217], ["O", 0.7584, 0.8796, 0.2342], ["O", 0.3629, 0.707, 0.0107], ["O", 0.7913, 0.3505, 0.8615], ["O", 0.6447, 0.7555, 0.6527], ["O", 0.3073, 0.0222, 0.009], ["Ti", 0.6612, 0.2377, 0.5617], ["Ti", 0.419, 0.8721, 0.3003], ["Ti", 0.9472, 0.698, 0.0382], ["Ti", 0.9711, 0.9609, 0.8374], ["O", 0.0371, 0.8369, 0.9539], ["Ho", 0.0567, 0.708, 0.5704], ["Ti", 0.2143, 0.4072, 0.4541], ["O", 0.5465, 0.3238, 0.6915], ["Ho", 0.0723, 0.2697, 0.2564], ["O", 0.589, 0.339, 0.3038], ["Ho", 0.8758, 0.4239, 0.0374], ["O", 0.4675, 0.2061, 0.1208], ["Ho", 0.6045, 0.5814, 0.5694], ["O", 0.1523, 0.6441, 0.7275], ["O", 0.061, 0.0833, 0.5169], ["Ho", 0.8872, 0.4501, 0.4716], ["O", 0.7105, 0.3506, 0.1117], ["O", 0.0382, 0.4063, 0.8364], ["O", 0.23, 0.8232, 0.5352], ["O", 0.113, 0.5939, 0.0367], ["O", 0.6094, 0.6529, 0.175], ["O", 0.772, 0.1158, 0.2031], ["Ti", 0.8872, 0.4661, 0.7559], ["O", 0.3063, 0.8624, 0.8027], ["O", 0.2916, 0.7383, 0.3152], ["O", 0.9055, 0.5889, 0.6377], ["Ti", 0.655, 0.8342, 0.098], ["Ti", 0.7449, 0.2684, 0.2695], ["Ho", 0.3792, 0.209, 0.639], ["O", 0.473, 0.8085, 0.4525], ["O", 0.7219, 0.1137, 0.6582], ["O", 0.9682, 0.8485, 0.4522], ["O", 0.8858, 0.5918, 0.9086], ["Ti", 0.3098, 0.1762, 0.0618]]}, "run_times": ["r²SCAN and HSE06 on the channel's crystal in our DFT code (8 atoms): 8 s on 16 vCPUs (Intel Xeon).", "melt, quench and vibrations of the glass with PET-MAD, 6 runs (99 atoms): 982 to 1,122 s each on 4 vCPUs (Intel Xeon).", "r²SCAN relaxation of the glass in our DFT code, 6 runs (99 atoms): 205 to 442 s each on 16 vCPUs (AMD EPYC, Intel Xeon).", "levels of the glass in our DFT code, once with HSE06 and twice with dielectric-dependent PBE0, 6 runs (99 atoms): 241 to 452 s each on 16 vCPUs (AMD EPYC).", "melt and quench of the insulator on the channel with PET-MAD, 10 runs (279 atoms): 628 to 1,791 s each on 16 vCPUs (AMD EPYC, Intel Xeon).", "r²SCAN relaxation of the stack in our DFT code, 10 runs (375 atoms): 253 to 463 s each on 16 vCPUs (AMD EPYC, Intel Xeon)."]}